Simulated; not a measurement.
{"property": "binding energies and charge levels of a defect pair", "host": "β-Ga₂O₃", "formula": "Ga2O3", "space_group": "C2/m", "defect": "C on a site of O next to Cl on a site of O", "symbol": "C_O–Cl_O", "method": "The defects' values and the gaps are calculated by DFT, and not measured. The main ones are the hybrid HSE06's, with PBE0's and r²SCAN's beside them where those were obtained. The program is the DFT code, a plane-wave PAW code, at 420 eV, with one mean-value k-point in each supercell. In every functional the cell is held at r²SCAN's lattice, and the host's sites and the distances between them are r²SCAN's. At each charge r²SCAN relaxed many starts in the small cell (sites, bonds made or broken, spins and random moves), and the best of those in the main cell. HSE06 then relaxed the best few at the charges that might be stable, with further starts where a carrier might settle on one atom. PBE0, whose gap is wider, relaxed HSE06's lowest states again. Charged cells have Kumagai and Oba's correction (Phys. Rev. B 89, 195205), by our own code, with the static permittivity. Band edges are the perfect crystal's in the same functional, a hybrid's from a coarse mesh plus r²SCAN's change to a fine one, and they aren't shifted to the measured gap. As a check of the size, r²SCAN's lowest structures were relaxed again in the large cell. There is no spin–orbit coupling, dispersion term or vibrational energy. Each run's spin is collinear and fixed. Open shells with no net spin were tried only on dangling bonds in a covalent crystal, or where some moments had turned over by themselves. Holes on separate anions were mostly tried only with parallel spins, so their net spin is undecided.", "known_error": "Against 60 measured levels of pairs, most of them in Si and none a deep one in an oxide, this method's HSE06 missed by 0.09 eV on average and by at most 0.42, so close levels or spins may be in the wrong order, and 14 of the 60 came out metastable or at or beyond a band's edge. Against 18 measured binding energies HSE06 missed by 0.21 eV on average and by at most 0.74, nearly always binding too strongly. Other functionals' values weren't checked against measurements. Levels in wide-gap oxides and nitrides are probably less sure, since they move with the share of exact exchange. The large cell moved about 95% of r²SCAN's levels and bindings by 0.09 eV or less, though it tends to move a layered host's further. Searching 61 defects again, with three times the random moves, found a lower state in HSE06 for 5 of them, by 0.2 to 0.5 eV, and at 7 of 183 stable charges.", "definitions": "The two parts are nearest neighbours of their kinds of site, and an interstitial lies beside its partner or on an atom beside it. A binding energy is the separate parts' energy less the pair's, so it's positive where they attract. At a fixed charge the parts share it in the cheapest way that their counted states allow, which may leave a hole (h⁺) or an electron (e⁻) to the crystal. At a given Fermi level each has its own stable charge, and electrons come and go at that level. A neutral defect is the lowest of its neutral state and its charged ones with their carriers given to the crystal, at the band's edge or self-trapped. Each charge has the lowest sites, shape and spin that were found for it, so a level may join states on unlike sites. Levels are thermodynamic. Stable charges, structures and unlabelled values are HSE06's. A level at or just beyond an edge is of a localised state, and may lie inside the real gap, above all where HSE06's is too narrow. Another functional's values are for the same charges, from its own valence band, and may lie outside its own gap. They're left out where no such state was obtained in it, or its lowest isn't counted. A state isn't counted if a carrier has over 30% of its weight spread on the far half of the atoms, so shallow, hydrogen-like levels are missing, and such a donor or acceptor shows as charged across the gap. Nor is one in which the host breaks down at an extreme charge, by joining its anions with more holes than the parts bring or by further atoms leaving their sites, though most that have a milder charge's shape do count, as do most pairs with v_O at +2. Such states weren't searched in full. A state's energy is its cell's less the perfect cell's, with its electrons exchanged at the valence band's top and no reservoir for its atoms. Its nearest atoms are in Å from its middle. An atom's moment is the spin in its share of the cell, which can be a neighbour's dangling bond's. A small v is a vacancy.", "notes_with_values_in_HSE06_unless_they_name_another_method": ["Some of these results are doubtful; see the notes after them."], "band_gap_eV": {"HSE06": 4.18, "PBE0": 4.9, "r2SCAN": 3.03}, "binding_energies": {"at_fixed_charge": [{"reaction": "C_O(+4) + Cl_O(+1) → C_O–Cl_O(+5)", "binding_eV": {"HSE06": -1.06, "PBE0": -1.06, "r2SCAN": -0.98, "r2SCAN_in_the_large_cell": -1.05}}, {"reaction": "C_O(0) + Cl_O(+1) → C_O–Cl_O(+1)", "binding_eV": {"HSE06": 0.18, "PBE0": 0.18, "r2SCAN": 0.18, "r2SCAN_in_the_large_cell": 0.17}}, {"reaction": "C_O(-2) + Cl_O(+1) → C_O–Cl_O(-1)", "binding_eV": {"HSE06": 1.39, "PBE0": 1.39, "r2SCAN": 1.37, "r2SCAN_in_the_large_cell": 1.37}}], "by_fermi_level_in_HSE06": [{"fermi_level": "the host's own trapped hole's", "reaction": "C_O(+5) + Cl_O(+1) + e⁻ → C_O–Cl_O(+5)", "doubt": "Undecided, since in HSE06 it would move by -0.4 eV with the rearranged states that aren't counted.", "binding_eV": {"HSE06": -1.34}}, {"fermi_level": "mid-gap", "reaction": "C_O(+4) + Cl_O(+1) + 4 e⁻ → C_O–Cl_O(+1)", "binding_eV": {"HSE06": -0.65}}, {"fermi_level": "the conduction band's bottom", "reaction": "C_O(-2) + Cl_O(+1) → C_O–Cl_O(-1)", "binding_eV": {"HSE06": 1.39}}], "between_neutral_defects_in_HSE06": {"binding_eV": {"HSE06": 0.65}, "with_their_carriers_in_the_crystal": ["Cl_O(+1)"]}, "further_apart_in_r2SCAN": {"charge": -1, "about": "Some pairings beyond nearest neighbours, on the nearest pair's kinds of site, each relaxed once at its spin, with no search. A negative energy means that it's bound more strongly.", "pairings": [{"sites_apart_Å": 4.01, "energy_above_the_nearest_pair_eV": {"r2SCAN": 0.59}}, {"sites_apart_Å": 4.41, "energy_above_the_nearest_pair_eV": {"r2SCAN": 0.76}}]}}, "stable_charges_in_HSE06": [5, 1, -1], "charge_transition_levels": [{"transition": "(+5/+1)", "above_valence_band_eV": {"HSE06": 1.99, "PBE0": 2.38, "r2SCAN": 1.05, "r2SCAN_in_the_large_cell": 1.04}, "below_conduction_band_in_HSE06_eV": 2.19}, {"transition": "(+1/-1)", "above_valence_band_eV": {"HSE06": 3.22, "PBE0": 3.61, "r2SCAN": 2.32, "r2SCAN_in_the_large_cell": 2.34}, "below_conduction_band_in_HSE06_eV": 0.96}], "levels_of_metastable_charges_between": [{"transition": "(+5/+4)", "above_valence_band_eV": {"HSE06": 2.01, "PBE0": 2.39, "r2SCAN": 1.03, "r2SCAN_in_the_large_cell": 1.04}, "below_conduction_band_in_HSE06_eV": 2.18}, {"transition": "(+4/+3)", "above_valence_band_eV": {"HSE06": 2.02, "r2SCAN": 1.05}, "below_conduction_band_in_HSE06_eV": 2.16}, {"transition": "(+3/+2)", "above_valence_band_eV": {"HSE06": 2.29, "r2SCAN": 1.29}, "below_conduction_band_in_HSE06_eV": 1.89}, {"transition": "(+2/+1)", "above_valence_band_eV": {"HSE06": 1.64, "r2SCAN": 0.84}, "below_conduction_band_in_HSE06_eV": 2.54}, {"transition": "(+1/0)", "above_valence_band_eV": {"HSE06": 3.71, "r2SCAN": 2.66}, "below_conduction_band_in_HSE06_eV": 0.48}, {"transition": "(0/-1)", "above_valence_band_eV": {"HSE06": 2.74, "r2SCAN": 1.99}, "below_conduction_band_in_HSE06_eV": 1.45}], "parts_alone": {"C_O": {"stable_charges_in_HSE06": [5, 4, 0, -1, -2], "charge_transition_levels": [{"transition": "(+5/+4)", "above_valence_band_eV": {"HSE06": 0.52, "PBE0": 0.91, "r2SCAN": -0.32, "r2SCAN_in_the_large_cell": -0.35}, "below_conduction_band_in_HSE06_eV": 3.66}, {"transition": "(+4/0)", "above_valence_band_eV": {"HSE06": 2.3, "PBE0": 2.68, "r2SCAN": 1.34, "r2SCAN_in_the_large_cell": 1.34}, "below_conduction_band_in_HSE06_eV": 1.89}, {"transition": "(0/-1)", "above_valence_band_eV": {"HSE06": 3.69, "PBE0": 4.07, "r2SCAN": 2.6, "r2SCAN_in_the_large_cell": 2.63}, "below_conduction_band_in_HSE06_eV": 0.49}, {"transition": "(-1/-2)", "above_valence_band_eV": {"HSE06": 3.96, "PBE0": 4.36, "r2SCAN": 3.24, "r2SCAN_in_the_large_cell": 3.24}, "below_conduction_band_in_HSE06_eV": 0.22}], "levels_of_metastable_charges_between": [{"transition": "(+4/+3)", "above_valence_band_eV": {"HSE06": 2.46, "PBE0": 2.84, "r2SCAN": 1.39, "r2SCAN_in_the_large_cell": 1.42}, "below_conduction_band_in_HSE06_eV": 1.73}, {"transition": "(+3/+2)", "above_valence_band_eV": {"HSE06": 2.19, "PBE0": 2.58, "r2SCAN": 1.23, "r2SCAN_in_the_large_cell": 1.21}, "below_conduction_band_in_HSE06_eV": 1.99}, {"transition": "(+2/+1)", "above_valence_band_eV": {"HSE06": 2.64, "PBE0": 3.03, "r2SCAN": 1.64, "r2SCAN_in_the_large_cell": 1.64}, "below_conduction_band_in_HSE06_eV": 1.54}, {"transition": "(+1/0)", "above_valence_band_eV": {"HSE06": 1.9, "PBE0": 2.29, "r2SCAN": 1.11, "r2SCAN_in_the_large_cell": 1.1}, "below_conduction_band_in_HSE06_eV": 2.28}]}, "Cl_O": {"stable_charges_in_HSE06": [1], "charge_transition_levels": []}}, "states": [{"method": "HSE06", "charge": 5, "stable_for_fermi_levels_eV": [0.0, 1.99], "net_spin_μB": 0, "structure": "One C lies between the sites, with 2 O at 1.27 to 1.29 Å and 1 Ga at 2.07 Å. One Cl lies 0.33 Å from a 3-fold site of O, with 3 Ga at 2.28 to 2.43 Å and 4 O at 2.78 to 2.88 Å. A 3-fold site of O is empty, 1.73 Å from the C and 3.00 Å from the Cl. Those two atoms are 4.35 Å apart. Of the host's other atoms, these have drawn apart: O–Ga from 1.94 to 2.67 Å and Ga–O from 1.94 to 3.06 Å.", "energy_eV": {"HSE06": -203.47}, "of_which_Kumagai_Oba_correction_eV": 3.683, "nearest_atoms": ["C 0.44 1.85 -0.50", "Cl -0.08 -2.41 0.17", "O 1.71 1.80 -0.59", "O -0.09 2.90 0.02", "Ga -0.78 0.65 -1.67", "Ga -0.99 -2.44 -1.92", "Ga -0.85 -1.00 1.95", "Ga -0.89 2.18 1.92", "Ga -0.76 -4.20 1.67", "Ga -0.97 3.59 -1.80", "O 1.06 -0.76 2.10", "O -0.97 0.60 2.97"], "next_state_found": {"method": "HSE06", "higher_by_eV": {"HSE06": 0.24}, "net_spin_μB": 0, "structure": "One C lies between the sites, with 2 O at 1.27 to 1.29 Å and 1 Ga at 2.06 Å. One Cl lies 0.44 Å from a 4-fold site of O, with 4 Ga at 2.27 to 2.69 Å and 4 O at 2.77 to 2.93 Å. A 3-fold site of O is empty, 1.69 Å from the C and 2.54 Å from the Cl. Those two atoms are 3.53 Å apart. Of the host's other atoms, these have drawn together: O–Ga from 3.30 to 2.09 Å and Ga–Ga from 3.62 to 2.77 Å. Of the host's other atoms, these have drawn apart: Ga–O from 1.94 to 2.73 Å and Ga–O from 1.94 to 3.05 Å."}}, {"method": "HSE06", "charge": 4, "stable_for_fermi_levels_eV": null, "net_spin_μB": 1, "structure": "One C lies between the sites, with 2 O at 1.37 to 1.40 Å and 1 Ga at 2.00 Å. One Cl lies 0.33 Å from a 3-fold site of O, with 3 Ga at 2.28 to 2.43 Å and 5 O at 2.79 to 2.94 Å. A 3-fold site of O is empty, 1.56 Å from the C and 2.99 Å from the Cl. Those two atoms are 4.21 Å apart. Of the host's other atoms, these have drawn apart: Ga–O from 1.94 to 2.98 Å. Its largest moments, in μB, are 0.64 on C and 0.10 on O.", "energy_eV": {"HSE06": -201.465}, "of_which_Kumagai_Oba_correction_eV": 2.403}, {"method": "HSE06", "charge": 3, "stable_for_fermi_levels_eV": null, "net_spin_μB": 0, "structure": "One O lies between the sites, with 1 C at 1.27 Å and 2 Ga at 1.99 to 2.48 Å. One C lies 0.92 Å from a 3-fold site of O, with 1 O at 1.27 Å and 2 Ga at 1.99 to 2.08 Å. One Cl lies 0.33 Å from a 3-fold site of O, with 3 Ga at 2.27 to 2.43 Å and 5 O at 2.78 to 2.94 Å. A 3-fold site of O is empty, 1.04 Å from the O, 2.22 Å from the C and 5.06 Å from the Cl.", "energy_eV": {"HSE06": -199.445}, "of_which_Kumagai_Oba_correction_eV": 1.474}, {"method": "HSE06", "charge": 2, "stable_for_fermi_levels_eV": null, "net_spin_μB": 1, "structure": "One C lies 0.86 Å from a 3-fold site of O, with 1 O at 1.43 Å and 3 Ga at 1.91 to 2.26 Å. One Cl lies 0.36 Å from a 3-fold site of O, with 3 Ga at 2.26 to 2.42 Å and 5 O at 2.88 to 2.93 Å. Those two atoms are 3.40 Å apart. Its largest moments, in μB, are 0.60 on C.", "energy_eV": {"HSE06": -197.154}, "of_which_Kumagai_Oba_correction_eV": 0.732}, {"method": "HSE06", "charge": 1, "stable_for_fermi_levels_eV": [1.99, 3.22], "net_spin_μB": 0, "structure": "One Cl lies 0.36 Å from a 3-fold site of O, with 3 Ga at 2.27 to 2.42 Å and 5 O at 2.86 to 2.92 Å. One C lies 0.62 Å from a 3-fold site of O, with 1 O at 1.57 Å and 3 Ga at 1.94 to 1.96 Å. Those two atoms are 3.44 Å apart.", "energy_eV": {"HSE06": -195.514}, "of_which_Kumagai_Oba_correction_eV": 0.224, "nearest_atoms": ["Cl 1.30 0.77 -0.82", "C -1.30 -0.77 0.82", "O -1.64 -0.76 2.36", "Ga -2.19 0.74 -0.01", "Ga 0.64 -1.01 0.68", "Ga -2.21 -2.29 0.00", "Ga 0.34 0.74 -2.88", "Ga 0.59 2.46 0.72"], "next_state_found": {"method": "HSE06", "higher_by_eV": {"HSE06": 0.02}, "net_spin_μB": 0, "structure": "One C lies 0.71 Å from a 3-fold site of O, with 1 O at 1.56 Å and 3 Ga at 1.89 to 1.98 Å. One Cl lies 0.36 Å from a 3-fold site of O, with 3 Ga at 2.26 to 2.39 Å and 5 O at 2.87 to 2.88 Å. Those two atoms are 3.44 Å apart."}}, {"method": "HSE06", "charge": 0, "stable_for_fermi_levels_eV": null, "net_spin_μB": 1, "structure": "One C lies on a 4-fold site of O, with 4 Ga at 1.91 to 2.19 Å. One Cl lies 0.47 Å from a 3-fold site of O, with 3 Ga at 2.21 to 2.49 Å and 2 O at 2.81 Å. Those two atoms are 2.92 Å apart. Its largest moments, in μB, are 0.66 on C.", "energy_eV": {"HSE06": -191.809}, "of_which_Kumagai_Oba_correction_eV": 0}, {"method": "HSE06", "charge": -1, "stable_for_fermi_levels_eV": [3.22, 4.18], "net_spin_μB": 0, "structure": "One C lies on a 4-fold site of O, with 4 Ga at 1.89 to 1.95 Å. One Cl lies 0.51 Å from a 3-fold site of O, with 3 Ga at 2.20 to 2.51 Å and 2 O at 2.80 Å. Those two atoms are 2.95 Å apart.", "energy_eV": {"HSE06": -189.073}, "of_which_Kumagai_Oba_correction_eV": 0.081, "nearest_atoms": ["C 0.44 0.00 -1.41", "Cl -0.44 0.00 1.41", "Ga 1.79 0.00 -2.72", "Ga -1.30 0.00 -2.26", "Ga 0.40 1.62 -0.32", "Ga 0.40 -1.61 -0.31", "Ga 0.60 0.01 3.35"], "next_state_found": {"method": "HSE06", "higher_by_eV": {"HSE06": 0.57}, "net_spin_μB": 0, "structure": "One C lies on a 4-fold site of O, with 4 Ga at 1.83 to 1.94 Å. One Cl lies 0.32 Å from a 3-fold site of O, with 3 Ga at 2.34 to 2.38 Å and 5 O at 2.84 to 2.94 Å. Those two atoms are 3.16 Å apart."}}], "search": {"charges_tried": [-3, -2, -1, 0, 1, 2, 3, 4, 5, 6, 7], "r2SCAN_relaxations_in_the_small_cell": 737, "r2SCAN_relaxations_in_the_main_cell": 69, "HSE06_relaxations": 36}, "host_crystal": {"lattice": "relaxed in r²SCAN", "primitive_cell_Å": ["0.0000 3.0389 0.0000", "-1.3883 0.0000 5.6397", "6.1273 -1.5195 0.0024"], "atoms_Å": ["Ga 0.7000 0.0000 1.6630", "Ga 4.0390 1.5195 3.9792", "Ga 3.9246 0.0000 1.0480", "Ga 0.8144 1.5195 4.5941", "O 1.1667 0.0000 3.4363", "O 3.5723 1.5195 2.2059", "O 2.0360 0.0000 0.3591", "O 2.7030 1.5195 5.2830", "O 5.0319 0.0000 4.2674", "O -0.2929 1.5195 1.3748"], "static_permittivity_in_r2SCAN_xx_yy_zz": [10.2, 10.4, 12.2], "supercells": {"small": {"atoms": 80, "nearest_image_Å": 9.5}, "main": {"atoms": 170, "nearest_image_Å": 12.6, "matrix": [[-2, -2, -1], [-4, 1, 0], [1, -1, -2]], "k_point": [0.23, -0.188, -0.083]}, "large": {"atoms": 340, "nearest_image_Å": 16.3}}}, "notes_on_the_results": {"notes_with_values_in_HSE06_unless_they_name_another_method": ["C_O–Cl_O(+5) has a charge correction of 3.7 eV, so its energy is less sure.", "C_O–Cl_O(+5) fits a point charge poorly, so its correction may be off by 0.3 eV, by a rough estimate.", "C_O–Cl_O(+5) has a state in which atoms of the host have joined or left their sites, which isn't counted, whether the host or a guest holds the further holes. It would lie under the less positive charges for a Fermi level below 2.03 eV. The state that is given lies 0.18 eV above it.", "C_O–Cl_O(+6) has a state in which atoms of the host have joined or left their sites, which isn't counted, whether the host or a guest holds the further holes. It would lie under the less positive charges for a Fermi level below 0.35 eV.", "C_O–Cl_O(+7) has a state in which atoms of the host have joined or left their sites, which isn't counted, whether the host or a guest holds the further holes. It would lie under the less positive charges for a Fermi level below 1.29 eV.", "C_O(+5) has a charge correction of 3.4 eV, so its energy is less sure.", "C_O(+5) fits a point charge poorly, so its correction may be off by 0.2 eV, by a rough estimate.", "C_O(+6) has a state in which atoms of the host have joined or left their sites, which isn't counted, whether the host or a guest holds the further holes. It would lie under the less positive charges for a Fermi level below 1.61 eV.", "In HSE06 the host traps a hole by itself, 0.24 eV from the band's edge, so a further one that a defect holds no more than 0.05 eV deeper isn't counted."]}, "run_times": ["search of many r²SCAN relaxations, four at a time, in the small cell, 15 runs (80 atoms): 684 to 2,400 s each on 16 vCPUs (AMD EPYC, Intel Xeon).", "r²SCAN relaxation, in the main cell, 73 runs: 52 to 330 s each on 8 vCPUs (AMD EPYC, Intel Xeon).", "HSE06 band edges, in the primitive cell (10 atoms): 16 s on 32 vCPUs (AMD EPYC).", "r²SCAN band edges, in the primitive cell, 2 runs (10 atoms): 4 to 44 s each on 32 vCPUs (AMD EPYC).", "HSE06 relaxation, in the main cell, 37 runs: 7 to 27 s each on one H100.", "r²SCAN relaxation, in the large cell: 58 s on 32 vCPUs (AMD EPYC).", "r²SCAN relaxation, in the large cell, 5 runs: 6 to 13 s each on one H100.", "PBE0 relaxation, in the main cell, 6 runs: 6 to 11 s each on one H100.", "PBE0 band edges, in the primitive cell (10 atoms): 13 s on 32 vCPUs (AMD EPYC)."]}